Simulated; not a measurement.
{"formula": "La3Co4P4", "space_group": "Immm", "property": "orbital make-up of the electronic states", "method": {"name": "r²SCAN, with Löwdin's projections of the states", "program": "our DFT code", "known_error": "In our tests on 61 crystals, our DFT code and VASP agreed within 0.05 eV on a centre and 1 point on a share nine times in ten, but another choice of orbitals often changes a share by 10 to 60% of itself, and typically moves a centre by 0.1 eV, or by 0.3 for an early metal's d and 0.7 for a metal's p."}, "notes": ["Our DFT code projects the states on free atoms' orbitals, made orthogonal by Löwdin's method, and our own script averages over energy, so counts and shares are approximate.", "A shell's centre is the mean energy of the middle 80% of its filled states, over all its element's atoms, and its marks are the means around their 10% and 90% points. Its count includes its share of the bonds, so a formally empty shell has one too.", "Energies are from the Fermi level, and states are counted down to −12 eV, or −17 for La 5d and P 3p. A shell may have gaps between its marks, so its centre is a mean and needn't be a level. Weight in a distant band can pull a mark far out, and the centre too.", "Densities of states are of both spins, and are converged to about 5%, except beside narrow peaks and in dips. Those at the Fermi level are averaged over about 0.1 eV, so beside a steep edge they take in its tail.", "The rest of the states lies in shells that aren't named, such as most elements' outer s, or in no orbital, as between the atoms. Most metals' empty p shells aren't projected on, so their neighbours' counts and shares take in part of that weight.", "The d shell of La is wide enough to take in part of the neighbours' states, so its weight in the filled states and at the Fermi level can be too high.", "The f shell of La is empty in the free atom, so its count is mixed in from other states, and its weight in the filled states and at the Fermi level depends much on the projection.", "The remaining notes are on the crystal's structure and ground state.", "r²SCAN puts the magnetic metals Cr, Fe and Co too low in energy beside many of their compounds, so one that has been made can seem unstable, most of all where that element is among its competing phases.", "r²SCAN can give a metal moments that are too large, or that the real one lacks, and can choose the wrong order."], "caution": "The crystal's structure or ground state is in some doubt; see the notes after the results.", "structure": {"cell": {"a": 3.975, "b": 4.093, "c": 23.142}, "sites": [["La", "2a", 0, 0, 0], ["La", "4j", 0.5, 0, 0.1497], ["Co", "4i", 0, 0, 0.2488], ["Co", "4j", 0.5, 0, 0.4014], ["P", "4i", 0, 0, 0.4447], ["P", "4j", 0.5, 0, 0.3003]], "relaxed_in": "r²SCAN", "starting_structure": "a calculated one from the Open Quantum Materials Database"}, "values": {"filled_shells": {"La 5d": {"electrons_per_atom": 2.3, "centre_eV": null, "lower_mark_eV": null, "upper_mark_eV": -0.5}, "La 4f": {"electrons_per_atom": 0.2, "centre_eV": -1.82, "lower_mark_eV": -5.4, "upper_mark_eV": -0.3}, "Co 3d": {"electrons_per_atom": 8.0, "centre_eV": -1.64, "lower_mark_eV": -3.9, "upper_mark_eV": -0.5}, "P 3p": {"electrons_per_atom": 3.7, "centre_eV": -4.0, "lower_mark_eV": -6.1, "upper_mark_eV": -1.5}}, "states_at_the_fermi_level_per_eV_per_atom": 0.73, "mean_states_per_eV_per_atom_in_ranges_from_the_fermi_level": {"−1.5 to 0 eV": 1.3, "−0.3 to 0 eV": 0.75, "0 to 0.3 eV": 0.6, "0 to 1.5 eV": 0.53}, "shares_at_the_fermi_level_percent": {"Co 3d": 52, "La 5d": 21, "P 3p": 15, "La 4f": 3, "the rest": 9}, "states_at_the_fermi_level_per_eV_per_atom_of_its_element": {"La 5d": 0.56, "La 4f": 0.088, "Co 3d": 1.05, "P 3p": 0.3}}, "ground_state": {"method": "r²SCAN", "program": "our DFT code", "energy_above_hull_meV_per_atom": 147, "magnetic_order": "antiferromagnetic", "kind_of_order_is_decided_in_this_method": false}, "notes_on_the_results": {"notes": ["Part of La 5d lies far down, among the s bands, which pull its lower mark down to −9.3 eV, and can pull its centre too, which comes out at −3.01 eV, so neither is given as a value.", "Within 1.5 eV of the Fermi level the density of states, per eV and atom and averaged over about 0.1 eV, is highest (1.99) at −1.10 eV. It stays above half of that from −1.98 to −0.48 eV, which reaches beyond those 1.5 eV. Within 1.5 eV of the Fermi level it is lowest (0.32) at +0.55 eV.", "The remaining notes are on the crystal's structure and ground state.", "The magnetic order is undecided, since the lowest states are too close to rank with confidence."]}, "run_times": {"this_property": ["Our DFT code, r²SCAN single point with density of states (22 atoms, 243 k-points, 816-point k-mesh for the density of states, spin-polarised): 4.2 min on 16 vCPUs (Intel Xeon)."]}}